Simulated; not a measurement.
{"formula": "C6H9Br2IN2", "space_group": "P-1", "property": "electric field gradients and quadrupole couplings", "method": {"name": "r²SCAN+rVV10", "program": "dft", "known_error": "In our tests on 74 crystals, 83 quadrupole couplings of various elements lay typically 10% from the measured ones, and within 25% four times in five, though small ones can be far off."}, "notes": ["The gradients are for atoms at rest. Vzz is the tensor's principal value of largest size. A coupling is the size of eQVzz/h, for the isotope's tabulated quadrupole moment Q (Stone, IAEA, INDC(NDS)-0833, 2021). A site's number counts its element's sites in the structure's order.", "Spin–orbit coupling is left out, which can move the gradients at and beside I. In our tests it moved some heavy elements' by next to nothing, and Bi's in Bi₂Se₃ by over half.", "Our tests had no ²H, and no ¹⁴N in a molecule. Where water or a CH₃, NH₃ or NH₄ group turns, a measured coupling is an average, and can be far smaller.", "The remaining notes are on the crystal's structure and ground state.", "In a crystal of molecules, the gap in r²SCAN+rVV10 was typically 35 to 45% narrower than by G₀W₀ in our tests.", "With spin–orbit coupling a gap in r²SCAN+rVV10 is usually too narrow, so it needn't be nearer the real one than the gap without."], "structure": {"cell": {"a": 8.101, "b": 8.362, "c": 9.243, "alpha": 107.75, "beta": 116.44, "gamma": 97.65}, "sites": [["C", "2i", 0.0587, 0.2049, 0.4074], ["C", "2i", 0.0814, 0.7247, 0.5827], ["C", "2i", 0.0892, 0.6789, 0.4267], ["C", "2i", 0.1833, 0.2218, 0.6987], ["C", "2i", 0.1954, 0.1749, 0.5493], ["C", "2i", 0.3473, 0.0972, 0.5387], ["H", "2i", 0.0391, 0.3213, 0.8209], ["H", "2i", 0.064, 0.171, 0.2867], ["H", "2i", 0.187, 0.703, 0.6925], ["H", "2i", 0.2145, 0.5627, 0.2895], ["H", "2i", 0.281, 0.207, 0.8167], ["H", "2i", 0.2856, -0.0168, 0.4128], ["H", "2i", 0.3166, 0.5848, 0.5068], ["H", "2i", 0.4605, 0.193, 0.5469], ["H", "2i", 0.4167, 0.0561, 0.6465], ["N", "2i", 0.0452, 0.2925, 0.708], ["N", "2i", 0.2233, 0.6131, 0.408], ["I", "2i", 0.3014, 0.0617, 0.1002], ["Br", "2i", 0.1492, 0.7129, 0.0242], ["Br", "2i", 0.456, 0.4086, 0.1905]], "relaxed_in": "r²SCAN+rVV10", "starting_structure": "a measured one from the Crystallography Open Database"}, "values": {"sites": {"C1": {"Vzz_1e21_V_per_m2": 4.1, "asymmetry": 0.06}, "C2": {"Vzz_1e21_V_per_m2": 2.01, "asymmetry": 0.71}, "C3": {"Vzz_1e21_V_per_m2": -2.67, "asymmetry": 0.63}, "C4": {"Vzz_1e21_V_per_m2": -3.3, "asymmetry": 0.39}, "C5": {"Vzz_1e21_V_per_m2": 2.32, "asymmetry": 0.07}, "C6": {"Vzz_1e21_V_per_m2": 1.05, "asymmetry": 0.32}, "H1": {"Vzz_1e21_V_per_m2": 3.13, "asymmetry": 0.18, "isotope": "2H", "quadrupole_coupling_size_MHz": 0.216, "highest_NQR_line_MHz": 0.172}, "H2": {"Vzz_1e21_V_per_m2": 2.75, "asymmetry": 0.04, "isotope": "2H", "quadrupole_coupling_size_MHz": 0.19, "highest_NQR_line_MHz": 0.144}, "H3": {"Vzz_1e21_V_per_m2": 2.79, "asymmetry": 0.08, "isotope": "2H", "quadrupole_coupling_size_MHz": 0.193, "highest_NQR_line_MHz": 0.148}, "H4": {"Vzz_1e21_V_per_m2": 3.54, "asymmetry": 0.18, "isotope": "2H", "quadrupole_coupling_size_MHz": 0.245, "highest_NQR_line_MHz": 0.195}, "H5": {"Vzz_1e21_V_per_m2": 2.78, "asymmetry": 0.1, "isotope": "2H", "quadrupole_coupling_size_MHz": 0.192, "highest_NQR_line_MHz": 0.149}, "H6": {"Vzz_1e21_V_per_m2": 2.78, "asymmetry": 0.03, "isotope": "2H", "quadrupole_coupling_size_MHz": 0.192, "highest_NQR_line_MHz": 0.146}, "H7": {"Vzz_1e21_V_per_m2": 3.46, "asymmetry": 0.19, "isotope": "2H", "quadrupole_coupling_size_MHz": 0.239, "highest_NQR_line_MHz": 0.19}, "H8": {"Vzz_1e21_V_per_m2": 2.77, "asymmetry": 0.04, "isotope": "2H", "quadrupole_coupling_size_MHz": 0.192, "highest_NQR_line_MHz": 0.145}, "H9": {"Vzz_1e21_V_per_m2": 2.77, "asymmetry": 0.05, "isotope": "2H", "quadrupole_coupling_size_MHz": 0.192, "highest_NQR_line_MHz": 0.146}, "N1": {"Vzz_1e21_V_per_m2": -4.54, "asymmetry": 0.45, "isotope": "14N", "quadrupole_coupling_size_MHz": 2.24, "highest_NQR_line_MHz": 1.93}, "N2": {"Vzz_1e21_V_per_m2": -8.29, "asymmetry": 0.29, "isotope": "14N", "quadrupole_coupling_size_MHz": 4.1, "highest_NQR_line_MHz": 3.37}, "I": {"Vzz_1e21_V_per_m2": 163, "asymmetry": 0.02, "isotope": "127I", "quadrupole_coupling_size_MHz": 2710, "highest_NQR_line_MHz": 813}, "Br1": {"Vzz_1e21_V_per_m2": 43.9, "asymmetry": 0.13, "Vzz_axis": "towards a neighbouring I", "isotope": "79Br", "quadrupole_coupling_size_MHz": 327, "highest_NQR_line_MHz": 164}, "Br2": {"Vzz_1e21_V_per_m2": 47.3, "asymmetry": 0.09, "Vzz_axis": "towards a neighbouring I", "isotope": "79Br", "quadrupole_coupling_size_MHz": 353, "highest_NQR_line_MHz": 177}}}, "ground_state": {"method": "r²SCAN+rVV10", "program": "dft", "energy_above_hull_meV_per_atom": 185, "magnetic_order": "none"}, "notes_on_the_results": {"notes": ["By Löwdin's projections, Br1's p orbital along the axis of Vzz holds 1.55 electrons, and the two across it 1.95 each on average; Br2's p orbital along the axis of Vzz holds 1.50 electrons, and the two across it 1.95 each on average. These counts move charge from anions to cations, so they compare only between sites with like neighbours, and to about 0.03 electron. In our tests such counts followed large changes of a gradient, but not always those of about 10%.", "The remaining notes are on the crystal's structure and ground state.", "Its volume ends 7% smaller than in the measured structure from which it began. The calculation leaves out thermal and zero-point expansion."]}, "run_times": {"this_property": ["r²SCAN+rVV10 single point with electric field gradients (40 atoms, 80 k-points): 19 s on 16 vCPUs (AMD EPYC).", "r²SCAN+rVV10 single point (40 atoms, 80 k-points): 22 s on 16 vCPUs (AMD EPYC).", "Together these used 11 vCPU-minutes."]}}